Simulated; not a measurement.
{"formula": "SrV2(P2O7)2", "space_group": "P-1", "property": "band gap", "method": {"name": "HSE06, without phonons or spin–orbit coupling", "program": "dft", "known_error": "In our tests on seven magnetic oxides of Ti or V, HSE06's gap was 0.9 to 2.2 eV wider than the measured one."}, "notes": ["The least direct gap is taken within one spin.", "Excitations within a partly filled d shell can absorb light far below this gap.", "Coordinates of k are in the reciprocal axes of the conventional cell.", "The remaining notes are on the crystal's structure and ground state.", "r²SCAN+U can choose the wrong magnetic order, or give one to a crystal that really has none."], "caution": "The crystal's structure or ground state is in some doubt; see the notes after the results.", "values": {"band_gap_eV": 3.24, "gap_type": "indirect, but nearly direct", "valence_top_at": "zone-boundary point k = (0.5, 0.5, 0)", "conduction_bottom_at": "Γ", "least_direct_gap_eV": 3.26, "least_direct_gap_at": "zone-boundary point k = (0.5, 0.5, 0)", "sizes_of_the_largest_moments_within_atomic_spheres_μB": {"V": 1.55}}, "structure": {"cell": {"a": 4.815, "b": 7.142, "c": 7.881, "alpha": 89.69, "beta": 87.43, "gamma": 73.28}, "sites": [["Sr", "1a", 0, 0, 0], ["V", "1b", 0, 0, 0.5], ["V", "1e", 0.5, 0.5, 0], ["P", "2i", 0.0285, 0.3839, 0.2471], ["P", "2i", 0.3819, 0.2266, 0.7038], ["O", "2i", 0.085, 0.2011, 0.3506], ["O", "2i", 0.12, 0.6481, 0.9153], ["O", "2i", 0.1771, 0.0979, 0.7096], ["O", "2i", 0.1975, 0.4433, 0.6506], ["O", "2i", 0.3012, 0.4424, 0.2073], ["O", "2i", 0.3827, 0.8276, 0.4335], ["O", "2i", 0.4885, 0.2371, 0.884]], "relaxed_in": "r²SCAN+U (U = 1 eV on V)", "starting_structure": "a calculated one from the Materials Project"}, "ground_state": {"method": "r²SCAN+U", "program": "dft", "energy_above_hull_meV_per_atom": 0, "band_gap_eV": 1.57, "magnetic_order": "ferromagnetic", "kind_of_order_is_decided_in_this_method": false}, "notes_on_the_results": {"notes": ["Both edges belong to the majority spin.", "The remaining notes are on the crystal's structure and ground state.", "The magnetic order is undecided, since the lowest states are too close to rank with confidence.", "The gap depends on the order: in r²SCAN+U and on the same k-points, another state, with opposed spins and no net moment, has a gap that is 0.07 eV wider."]}, "run_times": {"this_property": ["HSE06 single point with band energies (21 atoms, 30 k-points, bands at 5 k-points, spin-polarised): 6.5 min on 16 vCPUs (AMD EPYC)."]}}